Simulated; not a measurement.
{"formula": "CaY4S6", "space_group": "Cmcm", "property": "electric field gradients and quadrupole couplings", "method": {"name": "r²SCAN", "program": "dft", "known_error": "In our tests on 74 crystals, 83 quadrupole couplings of various elements lay typically 10% from the measured ones, and within 25% four times in five, though small ones can be far off."}, "notes": ["The gradients are for atoms at rest. Vzz is the tensor's principal value of largest size. A coupling is the size of eQVzz/h, for the isotope's tabulated quadrupole moment Q (Stone, IAEA, INDC(NDS)-0833, 2021). A site's number counts its element's sites in the structure's order."], "caution": "Some of these results are doubtful; see the notes after them.", "values": {"sites": {"Ca": {"Vzz_1e21_V_per_m2": 3.21, "asymmetry": 0.43, "isotope": "43Ca", "quadrupole_coupling_size_MHz": 3.17, "highest_NQR_line_MHz": 0.666}, "Y1": {"Vzz_1e21_V_per_m2": 1.48, "asymmetry": 0.14}, "Y2": {"Vzz_1e21_V_per_m2": -2.83, "asymmetry": 0.02}, "S1": {"Vzz_1e21_V_per_m2": 1.12, "asymmetry": 0.14, "Vzz_axis": "at 76° to its shortest bond (to Y)", "isotope": "33S", "quadrupole_coupling_size_MHz": 1.87, "highest_NQR_line_MHz": 0.94}, "S2": {"Vzz_1e21_V_per_m2": -1.47, "asymmetry": 0.48, "Vzz_axis": "along a", "isotope": "33S", "quadrupole_coupling_size_MHz": 2.47, "highest_NQR_line_MHz": 1.28}, "S3": {"Vzz_1e21_V_per_m2": -0.22, "asymmetry": 0.3, "Vzz_axis": "at 75° to its shortest bond (to Y)", "isotope": "33S", "quadrupole_coupling_size_MHz": 0.362, "highest_NQR_line_MHz": 0.184}, "S4": {"Vzz_1e21_V_per_m2": -1.58, "asymmetry": 0.22, "Vzz_axis": "at 21° to its shortest bond (to Y)", "isotope": "33S", "quadrupole_coupling_size_MHz": 2.64, "highest_NQR_line_MHz": 1.33}}}, "structure": {"cell": {"a": 3.888, "b": 12.903, "c": 19.998}, "sites": [["Ca", "4c", 0, 0.1565, 0.25], ["Y", "8f", 0, 0.0939, 0.6313], ["Y", "8f", 0, 0.363, 0.5414], ["S", "4a", 0, 0, 0], ["S", "4c", 0, 0.8112, 0.25], ["S", "8f", 0, 0.2717, 0.0855], ["S", "8f", 0, 0.4546, 0.6639]], "relaxed_in": "r²SCAN", "starting_structure": "a calculated one from the Alexandria database"}, "ground_state": {"method": "r²SCAN", "program": "dft", "energy_above_hull_meV_per_atom": 32, "magnetic_order": "none"}, "notes_on_the_results": {"notes": ["At S1, a coarser mesh of k-points changes the gradient by 5%.", "At S3, a coarser mesh of k-points changes the gradient by 20%.", "By Löwdin's projections, S1's p orbital along the axis of Vzz holds 1.59 electrons, and the two across it 1.59 each on average; S2's p orbital along the axis of Vzz holds 1.66 electrons, and the two across it 1.61 each on average; S4's p orbital along the axis of Vzz holds 1.63 electrons, and the two across it 1.61 each on average. These counts move charge from anions to cations, so they compare only between sites with like neighbours, and to about 0.03 electron. In our tests an imbalance of under 0.2 electron followed the gradient poorly.", "At Ca, Y1 and Y2, a coarser mesh of k-points may change the gradient by up to a quarter, or by 0.04 × 10²¹ V/m² where it is small."]}, "run_times": {"this_property": ["r²SCAN single point with electric field gradients, 2 runs (22 atoms): 17 s (216 k-points) and 30 s (480 k-points) on 16 vCPUs (AMD EPYC).", "r²SCAN single point (22 atoms, 216 k-points): 21 s on 16 vCPUs (AMD EPYC).", "Together these used 18 vCPU-minutes."]}}